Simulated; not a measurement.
{"formula": "WFeRu2", "space_group": "P4/mmm", "property": "magnetic moments under pressure", "method": {"name": "r²SCAN, from cells of slightly less and more volume with the shape and atoms relaxed, at 0 K", "program": "dft", "known_error": "In our tests of r²SCAN on three strongly magnetic metals, the net moment's fall with pressure was within 12% of the measured one in two of them, but three times too small in YFe₂, and in 29 crystals whose d ln m/d ln V was 1 or more, another meta-GGA found no magnetic order in half, and typically differed by a factor of two in the rest."}, "notes": ["The values leave out spin–orbit coupling.", "The remaining notes are on the crystal's structure and ground state.", "r²SCAN puts the magnetic metals Cr, Fe and Co too low in energy beside many of their compounds, so one that has been made can seem unstable, most of all where that element is among its competing phases.", "r²SCAN can give a metal moments that are too large, or that the real one lacks, and can choose the wrong order."], "caution": "The crystal's structure or ground state is in some doubt; see the notes after the results.", "values": {"log_moment_slope_with_log_volume": 2.08, "hydrostatic_bulk_modulus_GPa": 260}, "structure": {"cell": {"a": 3.921, "c": 3.563}, "sites": [["W", "1a", 0, 0, 0], ["Fe", "1c", 0.5, 0.5, 0], ["Ru", "2e", 0, 0.5, 0.5]], "relaxed_in": "r²SCAN", "starting_structure": "a calculated one from the Alexandria database"}, "ground_state": {"method": "r²SCAN", "program": "dft", "energy_above_hull_meV_per_atom": 104, "magnetic_order": "antiferromagnetic"}, "notes_on_the_results": {"notes": ["With 2% less and more volume (steps of 0.02 in ln V), and the shape and atoms relaxed, in the same magnetic order, the pressure changes by +5.53 and −4.87 GPa, which is a bulk modulus of 260 GPa. Each 1% of volume changes a by 0.55% and c by −0.11%.", "The integral of the spin density's size, which is 0.78 μB per atom, changes by −4.24% when squeezed and by +4.09% when stretched, so d ln m/d ln V is 2.08.", "The remaining notes are on the crystal's structure and ground state.", "Against the structure on which the magnetic orders were first compared, the lowest one's relaxation strains the crystal by up to 3.5%."]}, "run_times": {"this_property": ["r²SCAN relaxation in a fixed cell, 7 runs (8 atoms, 784 k-points, spin-polarised, 1 step): 8 to 11 s each on 16 vCPUs (Intel Xeon), summing to 63 s."]}}